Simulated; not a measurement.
{"formula": "MgVB3", "space_group": "Cmcm", "property": "orbital make-up of the electronic states", "method": {"name": "r²SCAN, with Löwdin's projections of the states", "program": "our DFT code", "known_error": "In our tests on 61 crystals, our DFT code and VASP agreed within 0.05 eV on a centre and 1 point on a share nine times in ten, but another choice of orbitals often changes a share by 10 to 60% of itself, and typically moves a centre by 0.1 eV, or by 0.3 for an early metal's d and 0.7 for a metal's p."}, "notes": ["Our DFT code projects the states on free atoms' orbitals, made orthogonal by Löwdin's method, and our own script averages over energy, so counts and shares are approximate.", "A shell's centre is the mean energy of the middle 80% of its filled states, over all its element's atoms, and its marks are the means around their 10% and 90% points. Its count includes its share of the bonds, so a formally empty shell has one too.", "Energies are from the Fermi level, and states are counted down to −17 eV. A shell may have gaps between its marks, so its centre is a mean and needn't be a level. Weight in a distant band can pull a mark far out, and the centre too.", "Densities of states are of both spins, and are converged to about 5%, except beside narrow peaks and in dips. Those at the Fermi level are averaged over about 0.1 eV, so beside a steep edge they take in its tail.", "The rest of the states lies in shells that aren't named, such as most elements' outer s, or in no orbital, as between the atoms. Most metals' empty p shells aren't projected on, so their neighbours' counts and shares take in part of that weight."], "values": {"filled_shells": {"V 3d": {"electrons_per_atom": 3.9, "centre_eV": -3.08, "lower_mark_eV": -7.6, "upper_mark_eV": -0.7}, "B 2p": {"electrons_per_atom": 2.8, "centre_eV": -5.27, "lower_mark_eV": -10.1, "upper_mark_eV": -1.9}}, "states_at_the_fermi_level_per_eV_per_atom": 0.15, "mean_states_per_eV_per_atom_in_ranges_from_the_fermi_level": {"−1.5 to 0 eV": 0.22, "−0.3 to 0 eV": 0.12, "0 to 0.3 eV": 0.2, "0 to 1.5 eV": 0.48}, "shares_at_the_fermi_level_percent": {"V 3d": 72, "B 2p": 21, "the rest": 7}, "states_at_the_fermi_level_per_eV_per_atom_of_its_element": {"V 3d": 0.54, "B 2p": 0.052}}, "structure": {"cell": {"a": 3.127, "b": 19.873, "c": 3.008}, "sites": [["Mg", "4c", 0, 0.1978, 0.25], ["V", "4c", 0, 0.9377, 0.25], ["B", "4c", 0, 0.351, 0.25], ["B", "4c", 0, 0.5216, 0.25], ["B", "4c", 0, 0.6089, 0.25]], "relaxed_in": "r²SCAN", "starting_structure": "a calculated one from the Alexandria database"}, "ground_state": {"method": "r²SCAN", "program": "our DFT code", "energy_above_hull_meV_per_atom": 94, "magnetic_order": "none"}, "notes_on_the_results": {"notes": ["Within 1.5 eV of the Fermi level the density of states, per eV and atom and averaged over about 0.1 eV, is highest (0.83) at +1.10 eV. Within 1.5 eV of the Fermi level it is lowest (0.095) at −0.30 eV."]}, "run_times": {"this_property": ["Our DFT code, r²SCAN single point with density of states (10 atoms, 12×12×12 k-mesh, 9,702-point k-mesh for the density of states): 36 s on 16 vCPUs (AMD EPYC)."]}}